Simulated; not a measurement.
{"material": "amorphous Ge₄₁Sb₂₅Se₃₄", "family": "selector and phase-change alloys", "design": {"base": "Ge", "second": "Se", "second_percent": 34, "third": "Sb", "third_percent": 25, "fourth": null, "fourth_percent": 0}, "nominal_atomic_percent": {"Ge": 41.0, "Sb": 25.0, "Se": 34.0}, "method": "One cell of this glass, which learned potentials quenched from the melt and DFT then relaxed. One cell's values scatter about the glass's. The melts were cooled under a load, which was chosen to bring six trial glasses near their measured densities. So fast a quench leaves more disorder than a real glass has, and the composition may really crystallise or unmix. VASP then calculated the cells in r²SCAN+rVV10 at one k-point, without spin. A cell counts as relaxed if no force is over 0.15 eV/Å. A learned potential proposes how the ions follow a strain or a field, and directions in which it slides are pinned. That can leave one cell's modulus a fifth too high. The moduli are Voigt's averages, an upper bound. Neighbours are counted within 0.4 Å of the sum of their covalent radii but not across four-membered rings, and their means are over the atoms. The mean bond length averages each kind of bond's median. The formation energy is from the elements' crystals and molecules, whose runs had their own cutoff and k-meshes, with no correction. The electrons' responses are plain r²SCAN's. The spectrum is of independent electrons on a finer mesh, with the empty bands raised by HSE06's shift. Tauc's line is fitted where α is 100,000 to 400,000 per cm. The index is at 1550 nm, from that spectrum alone. The index leaves out the defects' absorption, below the Tauc gap or under 0.25 eV in r²SCAN. A nearly gapless cell's index can be a fifth from the others'.", "check_against_measurements": {"summary": "Against measurements on chalcogenide films and glasses, this method's mean error, and its root-mean-square error in a change, were: density 3% low and 4% (32 cases, and 1 with no value); Young's modulus 14% low and 20% (32 cases); index 7% high and 11% (18 cases); dielectric constant κ 4% high and 24% (8 cases, and 2 with no value); Tauc gap 22% low and 29% (27 cases). Over amorphous materials of all sorts, they were 1% high and 2% for 50 bond lengths, and 1% high and 13% for 53 coordination numbers. Between like materials the Tauc gap did no better than predicting no change. There were too few cases to judge dielectric constant κ. No formation energy or thermal conductivity was compared.", "properties": {"density": {"bar": "met", "least_change_taken_as_resolved": "10%"}, "Young's modulus": {"bar": "missed, with an error in a change of 20%, against a bar of 13% and 44% for predicting no change", "least_change_taken_as_resolved": "22%"}, "refractive index": {"bar": "missed, with an error in a change of 11%, against a bar of 3.5% and 22% for predicting no change", "least_change_taken_as_resolved": "13%"}, "mean bond length": {"bar": "missed, with an error in a change of 2.7% among films, against a bar of 2% and 22% for predicting no change", "least_change_taken_as_resolved": "4%"}, "mean coordination number": {"bar": "missed, with an error in a change of 13% (15% among films), against a bar of 10% and 69% for predicting no change", "least_change_taken_as_resolved": "17%"}}, "failed": {"Tauc gap, between like materials": "an error in a change of 29%, against a bar of 9% and 24% for predicting no change"}}, "atoms_in_the_cell": {"Ge": 42, "Sb": 26, "Se": 35}, "density_g_per_cm3": 5.261, "youngs_modulus_gpa": 33.899, "mean_coordination": 3.107, "mean_bond_length_angstrom": 2.575, "formation_energy_ev_per_atom": -0.029, "static_dielectric_constant": 23.301, "refractive_index": 4.163, "tauc_gap_ev": 0.742, "bulk_modulus_gpa": 24.732, "shear_modulus_gpa": 13.329, "electronic_dielectric_constant": 14.944, "hse06_gap_between_levels_at_gamma_ev": 1.021, "failures": [], "structure_from_the_learned_potential": {"cubic_cell_side_angstrom": 14.174, "positions_angstrom": {"Ge": [[5.362, 5.89, 7.236], [4.403, 0.032, 6.378], [8.541, 3.66, 6.775], [13.083, 6.797, 7.051], [13.356, 11.97, 0.108], [11.757, 10.142, 0.336], [11.74, 10.668, 7.197], [1.142, 10.86, 13.406], [8.355, 2.826, 1.575], [10.848, 4.606, 10.791], [9.833, 12.384, 12.854], [13.764, 12.311, 2.552], [1.652, 1.848, 10.952], [4.904, 0.851, 1.443], [2.933, 6.198, 6.312], [6.126, 14.1, 12.238], [7.068, 4.894, 2.068], [4.225, 11.189, 10.497], [12.037, 0.059, 10.784], [1.17, 0.016, 2.709], [4.389, 11.716, 3.807], [9.882, 6.434, 14.155], [7.97, 6.203, 12.592], [5.096, 11.795, 12.712], [11.795, 11.044, 9.898], [11.484, 11.848, 3.53], [0.822, 9.342, 1.188], [13.201, 4.738, 3.759], [8.249, 0.119, 13.473], [6.123, 5.659, 14.11], [3.324, 13.166, 2.03], [9.534, 8.629, 5.242], [2.983, 12.422, 13.847], [5.433, 13.552, 8.732], [4.586, 1.526, 13.283], [2.403, 4.478, 13.437], [2.266, 6.907, 13.375], [2.314, 0.579, 13.079], [5.775, 4.932, 4.212], [1.485, 3.559, 8.263], [10.659, 3.351, 2.211], [5.581, 2.711, 5.515]], "Sb": [[8.697, 7.008, 2.317], [11.858, 13.979, 6.862], [12.012, 4.837, 0.467], [9.059, 7.085, 9.11], [3.276, 7.069, 9.983], [6.972, 10.251, 14.023], [9.989, 13.748, 4.648], [11.669, 7.108, 10.397], [11.504, 2.858, 12.664], [0.287, 9.756, 11.149], [0.477, 1.581, 0.695], [10.564, 8.558, 12.711], [5.422, 9.142, 4.047], [5.04, 9.962, 6.813], [7.544, 0.307, 1.902], [11.888, 1.139, 3.016], [1.9, 3.8, 1.812], [4.757, 4.049, 12.353], [11.726, 3.613, 8.492], [8.235, 4.628, 10.49], [7.433, 11.671, 6.325], [7.888, 8.801, 11.695], [10.466, 5.774, 6.961], [1.197, 0.74, 5.3], [2.449, 9.696, 9.145], [12.941, 2.314, 5.389]], "Se": [[4.118, 2.73, 2.712], [0.578, 3.771, 12.011], [9.672, 1.976, 8.133], [10.671, 5.088, 3.867], [6.058, 13.346, 4.691], [14.121, 6.642, 4.896], [0.265, 1.58, 8.948], [11.953, 13.698, 13.404], [6.228, 7.935, 1.054], [6.678, 0.87, 10.111], [9.455, 9.708, 7.533], [7.047, 6.542, 5.62], [7.979, 2.392, 4.793], [9.992, 12.814, 10.32], [3.361, 3.025, 9.694], [3.265, 13.285, 9.753], [7.9, 10.335, 4.103], [8.813, 2.554, 13.234], [2.393, 7.629, 1.444], [10.067, 11.119, 1.691], [4.122, 7.927, 12.313], [1.11, 10.537, 3.21], [12.817, 8.365, 1.498], [0.187, 5.538, 8.81], [14.004, 12.778, 5.902], [11.809, 9.804, 4.78], [13.693, 12.571, 10.032], [3.743, 6.213, 3.989], [3.252, 11.762, 5.982], [5.761, 7.268, 9.151], [0.277, 7.329, 12.176], [2.406, 3.764, 6.112], [13.616, 9.068, 7.745], [6.226, 3.63, 7.802], [6.411, 11.416, 9.478]]}}, "structure_relaxed_by_dft": {"cubic_cell_side_angstrom": 14.152, "positions_angstrom": {"Ge": [[5.376, 6.0, 7.299], [4.151, 0.069, 6.536], [8.563, 3.979, 6.69], [13.423, 6.762, 7.092], [13.335, 11.835, 0.094], [11.764, 10.002, 0.361], [11.234, 11.193, 7.312], [1.181, 10.739, 13.396], [8.081, 2.795, 2.349], [10.9, 4.593, 10.629], [9.742, 12.363, 12.662], [13.723, 12.215, 2.539], [1.712, 1.668, 10.913], [4.864, 0.82, 1.438], [2.894, 6.245, 6.408], [6.135, 14.016, 12.236], [7.06, 5.037, 2.151], [4.22, 10.95, 10.508], [12.224, 14.051, 10.672], [1.114, 14.139, 2.651], [4.336, 11.815, 3.847], [9.954, 6.262, 14.151], [7.975, 6.202, 12.644], [5.129, 11.689, 12.685], [11.731, 10.776, 9.794], [11.457, 11.721, 3.516], [0.833, 9.253, 1.249], [13.396, 4.777, 3.425], [8.288, 0.218, 13.37], [6.055, 5.768, 14.15], [3.275, 13.121, 2.016], [9.374, 8.922, 5.309], [3.03, 12.31, 13.851], [5.349, 13.522, 8.779], [4.574, 1.451, 13.247], [2.436, 4.369, 13.38], [2.214, 6.797, 13.401], [2.32, 0.458, 13.045], [5.777, 5.164, 4.288], [1.682, 3.449, 8.307], [10.489, 3.221, 2.063], [5.425, 2.879, 5.506]], "Sb": [[9.113, 6.784, 2.501], [11.619, 13.877, 6.822], [11.978, 4.531, 0.26], [9.176, 7.174, 9.033], [3.264, 6.943, 10.004], [6.947, 10.184, 14.14], [9.956, 13.701, 4.494], [11.728, 7.151, 10.358], [11.303, 2.636, 12.398], [0.31, 9.633, 11.119], [0.443, 1.528, 0.605], [10.586, 8.411, 12.729], [5.547, 9.33, 4.067], [5.093, 10.148, 6.857], [7.492, 0.23, 1.781], [11.817, 1.06, 2.841], [1.888, 3.699, 1.775], [4.852, 3.98, 12.348], [11.762, 3.606, 8.272], [8.259, 4.74, 10.396], [7.276, 12.053, 6.407], [7.92, 8.816, 11.789], [10.77, 6.043, 6.901], [1.08, 0.854, 5.2], [2.344, 9.519, 9.035], [12.889, 2.543, 5.04]], "Se": [[4.123, 2.703, 2.75], [0.651, 3.642, 11.921], [9.556, 2.195, 8.057], [10.712, 4.978, 3.752], [5.758, 13.658, 4.648], [0.135, 6.537, 4.862], [0.415, 1.461, 8.843], [11.927, 13.558, 13.349], [5.948, 8.013, 1.13], [6.623, 0.879, 10.111], [8.996, 10.159, 7.53], [7.11, 6.712, 5.714], [8.001, 2.344, 4.787], [10.067, 12.824, 10.184], [3.53, 2.767, 9.724], [3.192, 13.094, 9.809], [7.847, 10.74, 4.121], [8.74, 2.59, 12.958], [2.304, 7.458, 1.518], [10.026, 10.871, 1.735], [4.046, 7.878, 12.319], [1.103, 10.478, 3.27], [12.809, 8.296, 1.622], [0.341, 5.366, 8.878], [13.858, 12.865, 5.839], [11.801, 9.959, 5.184], [13.722, 12.259, 9.816], [3.759, 6.438, 4.113], [3.149, 11.793, 6.034], [5.755, 7.337, 9.265], [0.206, 7.197, 12.26], [2.603, 3.756, 6.148], [14.024, 8.955, 7.672], [6.204, 3.705, 7.765], [6.438, 11.423, 9.521]]}}, "run_times": ["melt and quench on a learned NEP in LAMMPS, and an anneal on PET-MAD-S 1.6, 6 runs (97 to 103 atoms): 1,240 to 1,433 s each on 4 vCPUs (AMD EPYC).", "r²SCAN+rVV10 relaxation in VASP, 6 runs (97 to 103 atoms): 465 to 1,070 s each on 16 vCPUs (AMD EPYC, Intel Xeon).", "r²SCAN response to a field in VASP, 3 runs (97 to 103 atoms): 1,191 to 3,848 s each on 16 vCPUs (Intel Xeon).", "r²SCAN+rVV10 force constants in VASP, 3 runs (97 to 103 atoms): 373 to 475 s each on 16 vCPUs (AMD EPYC, Intel Xeon).", "r²SCAN+rVV10 elastic constants in VASP, 6 runs (97 to 103 atoms): 737 to 1,288 s each on 16 vCPUs (AMD EPYC, Intel Xeon).", "HSE06 levels in VASP, 4 runs (97 to 103 atoms): 100 to 215 s each on 16 vCPUs (AMD EPYC, Intel Xeon).", "r²SCAN optical spectrum in VASP, 4 runs (97 to 103 atoms): 411 to 684 s each on 16 vCPUs (AMD EPYC).", "r²SCAN response to a field in VASP, with no result: 63 s on 16 vCPUs (AMD EPYC)."]}